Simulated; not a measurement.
{"formula": "ScRuIn2", "space_group": "Cmcm", "property": "Mössbauer parameters", "of": {"nucleus": "99Ru"}, "method": {"name": "r²SCAN", "program": "dft", "known_error": "In our tests its isomer shifts missed 11 measured ones by 0.06 mm/s on average, of a range of 1.9."}, "notes": ["The parameters are for atoms at rest. Velocities are for the γ ray of 89.4 keV. The coupling is eQVzz, for the excited level's tabulated quadrupole moment Q of +231 mb (Stone, IAEA, INDC(NDS)-0833, 2021).", "The isomer shift is against Ru metal, from the density at the nucleus by a straight line that is fitted to the measured shifts of 11 sites. Four of those are complex ions, which we calculated in salts of our own choice. We haven't compared this nucleus's calculated couplings with measured ones.", "Spin–orbit coupling is left out, which can move the gradients at and beside In. In our tests it moved some heavy elements' by next to nothing, and Bi's in Bi₂Se₃ by over half."], "structure": {"cell": {"a": 3.332, "b": 10.494, "c": 9.057}, "sites": [["Sc", "4c", 0, 0.063, 0.25], ["Ru", "4c", 0, 0.7623, 0.25], ["In", "8f", 0, 0.3635, 0.0379]], "relaxed_in": "r²SCAN", "starting_structure": "a calculated one from the Alexandria database"}, "values": {"sites": {"Ru": {"isomer_shift_mm_per_s": -0.47, "quadrupole_coupling_mm_per_s": -0.62, "Vzz_1e21_V_per_m2": -8.0, "asymmetry": 0.19, "Vzz_axis": "along c"}}}, "ground_state": {"method": "r²SCAN", "program": "dft", "energy_above_hull_meV_per_atom": 66, "magnetic_order": "none"}, "notes_on_the_results": {"notes": ["By Löwdin's projections, Ru's d orbitals hold 7.59 electrons, and dxy + dx²−y² − (dxz + dyz)/2 − dz² is −0.06, with z along the axis of Vzz. These counts move charge from anions to cations, so they compare only between sites with like neighbours, and to about 0.03 electron. A positive imbalance makes Vzz more positive, but uneven p orbitals, which aren't counted, often outweigh it."]}, "run_times": {"this_property": ["r²SCAN single point with electric field gradients, 2 runs (8 atoms): 12 s (1,176 k-points) and 20 s (2,520 k-points) on 16 vCPUs (AMD EPYC).", "r²SCAN single point (8 atoms, 576 k-points): 30 s on 4 vCPUs (AMD EPYC).", "Together these used 11 vCPU-minutes."]}}